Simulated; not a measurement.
{"formula": "NbVMoO6", "space_group": "C2/c", "property": "orbital make-up of the electronic states", "method": {"name": "r²SCAN+U (U = 1 eV on V and 2.7 eV on Mo), with Löwdin's projections of the states", "program": "our DFT code", "known_error": "In our tests on eleven compounds of Cr to Ni, VASP's U, which acts on other orbitals than our DFT code's, gave the d states 1 to 9 points more of the valence edge, in one made the lowest empty state another band's, and moved the d states' centre up by up to 0.4 eV and the anion's p down by up to 0.6 in the five where those were compared, while another choice of orbitals often changes a share by 10 to 60% of itself."}, "notes": ["Our DFT code projects the states on free atoms' orbitals, made orthogonal by Löwdin's method, and our own script averages over energy, so counts and shares are approximate.", "A shell's centre is the mean energy of the middle 80% of its filled states, over all its element's atoms, and its marks are the means around their 10% and 90% points. Its count includes its share of the bonds, so a formally empty shell has one too.", "What a shell has below the lowest energy that is counted, as in the 2s bands of N, O and F, is left out, so its count can be short.", "Energies are from the valence-band top, and states are counted down to −12 eV. A shell may have gaps between its marks, so its centre is a mean and needn't be a level. Weight in a distant band can pull a mark far out, and the centre too.", "The U lowers the filled states of the shell that it acts on and raises the empty ones, so these figures depend on its size.", "The shares of the highest filled and the lowest empty state are means over any states that are degenerate with them. Those within 0.3 eV can differ, since a flatter band nearby can outweigh that state.", "The rest of the states lies in shells that aren't named, such as most elements' outer s, or in no orbital, as between the atoms. Most metals' empty p shells aren't projected on, so their neighbours' counts and shares take in part of that weight.", "The remaining notes are on the crystal's structure and ground state.", "The gap in r²SCAN+U may be too narrow, but a U on Mo or W can also open a gap in a crystal that is really a metal.", "r²SCAN+U can choose the wrong magnetic order, or give one to a crystal that really has none.", "With a U, an order of the d orbitals can distort a crystal far more than it really does."], "caution": "The crystal's structure or ground state is in some doubt; see the notes after the results.", "structure": {"cell": {"a": 5.078, "b": 8.718, "c": 8.995, "beta": 91.25}, "sites": [["Nb", "4e", 0, 0.3391, 0.25], ["V", "4e", 0, 0.6665, 0.25], ["Mo", "4a", 0, 0, 0], ["O", "8f", 0.1622, 0.4963, 0.1296], ["O", "8f", 0.1638, 0.1646, 0.1331], ["O", "8f", 0.1647, 0.1667, 0.6292]], "relaxed_in": "r²SCAN+U (U = 1 eV on V and 2.7 eV on Mo)", "starting_structure": "a calculated one from the Alexandria database"}, "values": {"filled_shells": {"Nb 4d": {"electrons_per_atom": 2.5, "centre_eV": -5.57, "lower_mark_eV": -7.0, "upper_mark_eV": -2.5}, "V 3d": {"electrons_per_atom": 3.1, "centre_eV": -2.66, "lower_mark_eV": -6.2, "upper_mark_eV": -0.2}, "Mo 4d": {"electrons_per_atom": 3.7, "centre_eV": -4.12, "lower_mark_eV": -6.9, "upper_mark_eV": -0.8}, "O 2p": {"electrons_per_atom": 4.9, "centre_eV": -4.4, "lower_mark_eV": -6.6, "upper_mark_eV": -2.4}}, "shares_within_0.3_eV_of_the_valence_band_top_percent": {"V 3d": 56, "O 2p": 30, "Mo 4d": 9, "Nb 4d": 3, "the rest": 2}, "shares_within_0.3_eV_of_the_conduction_band_bottom_percent": {"Mo 4d": 52, "V 3d": 18, "O 2p": 17, "Nb 4d": 10, "the rest": 3}, "shares_of_the_highest_filled_state_percent": {"V 3d": 55, "O 2p": 31, "Mo 4d": 8, "Nb 4d": 4, "the rest": 2}, "shares_of_the_lowest_empty_state_percent": {"Mo 4d": 54, "V 3d": 20, "O 2p": 13, "Nb 4d": 10, "the rest": 3}, "other_spins_edge_below_the_valence_band_top_eV": 2.04, "other_spins_edge_above_the_conduction_band_bottom_eV": 1.05, "top_and_bottom_have_opposite_spins": false}, "ground_state": {"method": "r²SCAN+U", "program": "our DFT code", "energy_above_hull_meV_per_atom": 69, "magnetic_order": "ferromagnetic"}, "notes_on_the_results": {"notes": ["The remaining notes are on the crystal's structure and ground state.", "The crystal's relaxation began in space group P-31c with 18 atoms in the primitive cell, and didn't keep that symmetry.", "The gap depends on the magnetic order: on the k-points of the final runs in r²SCAN+U, an order with opposed spins at +2.1 meV per V or Mo atom has a gap about 0.6 eV wider than the given order's.", "The electrons with a U may settle in several states, and this is the lowest that a search found in this cell."]}, "run_times": {"this_property": ["Our DFT code, r²SCAN+U single point with density of states (72 atoms, 48 k-points, 294-point k-mesh for the density of states, spin-polarised): 17 min on 16 vCPUs (AMD EPYC)."]}}